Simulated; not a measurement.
{"formula": "CuBSe2", "space_group": "I-42d", "property": "shifts of the vibrations at Γ with pressure", "method": {"name": "harmonic modes at Γ, from force constants by perturbation theory in r²SCAN, in cells with 2% less and more volume, with the shape and atoms relaxed", "program": "The DFT code, with our own scripts for the modes and their slopes", "known_error": "In our tests on 14 insulators without moments, half of 62 measured slopes, all under 10 cm⁻¹ per GPa, were met within 0.4, and nine in ten within 1.1."}, "notes": ["A Grüneisen parameter is −d ln ν/d ln V, and a slope is that times the frequency over the bulk modulus, both at zero pressure and 0 K.", "In our tests, two codes' Grüneisen parameters differed by up to 0.15 for lines above 170 cm⁻¹, and mostly by up to 0.4 for those from 90 to 150, and none under 90 was compared. For a line near 90 cm⁻¹ that pressure softens fast, they were −5.9 and −4.4.", "Polar modes are taken at their transverse frequencies.", "The remaining notes are on the crystal's structure and ground state.", "r²SCAN puts Cu's and Ag's filled d levels too high, so such a compound's gap is typically 0.6 to 1.1 eV too narrow, and can close."], "values": {"highest_mode_slope_cm-1_per_GPa": 7.0, "highest_mode_gruneisen_parameter": 1.18, "least_gruneisen_parameter_of_modes_from_50_cm-1": -0.1, "modes": [{"frequency_cm-1": 78, "symmetry": "E", "allowed_in": "Raman and infrared", "gruneisen_parameter": -0.1, "slope_cm-1_per_GPa": 0.0, "kinetic_energy_and_motion": "Cu 58%, Se 41%"}, {"frequency_cm-1": 133, "symmetry": "B2", "allowed_in": "Raman and infrared", "gruneisen_parameter": 1.3, "slope_cm-1_per_GPa": 1.8, "kinetic_energy_and_motion": "Cu 57%, Se 37%"}, {"frequency_cm-1": 160, "symmetry": "E", "allowed_in": "Raman and infrared", "gruneisen_parameter": 1.7, "slope_cm-1_per_GPa": 2.8, "kinetic_energy_and_motion": "Cu 54%, Se 43%"}, {"frequency_cm-1": 214, "symmetry": "E", "allowed_in": "Raman and infrared", "gruneisen_parameter": 1.41, "slope_cm-1_per_GPa": 3.1, "kinetic_energy_and_motion": "Se 77%, Cu 20%"}, {"frequency_cm-1": 217, "symmetry": "E", "allowed_in": "Raman and infrared", "gruneisen_parameter": 2.17, "slope_cm-1_per_GPa": 4.8, "kinetic_energy_and_motion": "Se 60%, Cu 40%"}, {"frequency_cm-1": 219, "symmetry": "A1", "allowed_in": "Raman", "gruneisen_parameter": 1.34, "slope_cm-1_per_GPa": 3.0, "kinetic_energy_and_motion": "Se 100%"}, {"frequency_cm-1": 231, "symmetry": "B2", "allowed_in": "Raman and infrared", "gruneisen_parameter": 1.38, "slope_cm-1_per_GPa": 3.3, "kinetic_energy_and_motion": "Se 83%, Cu 16%"}, {"frequency_cm-1": 480, "symmetry": "B2", "allowed_in": "Raman and infrared", "gruneisen_parameter": 1.91, "slope_cm-1_per_GPa": 9.4, "kinetic_energy_and_motion": "B 88%; stretches B–Se"}, {"frequency_cm-1": 510, "symmetry": "E", "allowed_in": "Raman and infrared", "gruneisen_parameter": 1.78, "slope_cm-1_per_GPa": 9.3, "kinetic_energy_and_motion": "B 95%; stretches B–Se"}, {"frequency_cm-1": 579, "symmetry": "E", "allowed_in": "Raman and infrared", "gruneisen_parameter": 1.18, "slope_cm-1_per_GPa": 7.0, "kinetic_energy_and_motion": "B 94%; stretches B–Se"}], "other_modes_as_cm-1_and_gruneisen_parameter": [[116, 1.4], [214, 1.28], [242, 1.32], [245, 1.38], [570, 1.27]], "bulk_modulus_GPa": 98, "percent_change_of_axes_for_1_percent_of_volume": {"a": 0.33, "c": 0.34}}, "structure": {"cell": {"a": 5.287, "c": 9.67}, "sites": [["Cu", "4a", 0, 0, 0], ["B", "4b", 0, 0, 0.5], ["Se", "8d", 0.2964, 0.25, 0.125]], "relaxed_in": "r²SCAN", "starting_structure": "a calculated one from the Materials Project"}, "ground_state": {"method": "r²SCAN", "program": "dft", "energy_above_hull_meV_per_atom": 42, "magnetic_order": "none"}, "notes_on_the_results": {"notes": ["A separate calculation of its harmonic spectrum, by frozen waves, found no imaginary mode at its own wavevectors."]}, "run_times": {"this_property": ["r²SCAN relaxation in a fixed cell, 5 runs (8 atoms, 288 k-points): from 12 s (1 step) to 62 s (3 steps) on 4 vCPUs (AMD EPYC), summing to 2.7 min.", "r²SCAN DFPT Γ-point phonons with their ground state, 3 runs (8 atoms, 5×5×5 k-mesh): 74 to 88 s each on 16 vCPUs (AMD EPYC), summing to 4.1 min.", "Together these used 76 vCPU-minutes."]}}